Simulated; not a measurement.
{"material": "amorphous SiO₂/largely crystalline HfO₂ with an oxide layer of 75% Zr and 25% Na", "family": "dipole layers between amorphous silica and largely crystalline hafnia", "design": {"dopant": "Zr", "codopant": "Na", "share": 25}, "added_cations_1e14_per_cm2": {"Na": 1.81, "Zr": 5.44}, "method": "Learned potentials made this structure. NEP89 quenched the two films, and PET-MAD relaxed them, and then, with every mass set to 25 u, melted the middle of the stack at 5000 K, held it at 3200 K for 4.5 ps, cooled it to 1400 K in 9 ps and then to 100 K, and relaxed it. r²SCAN at 500 eV (PAW, Γ point, dipole correction) then relaxed it for up to 12 steps, towards 0.12 eV/Å. Atoms tagged 0 stayed where the potentials put them, and those tagged 2 moved as one body. The undoped stacks' and crystalline oxides' values were calculated beforehand in the DFT code, with the same PAW files. A threshold shift is the vacuum step of a blank, which is the same stack with a layer of HfO₂, less this stack's.", "check_against_measurements": "This method missed its check: for six elements, differences between mean shifts were 0.32 V off, where 0.25 was allowed and predicting no change gives 0.44. That supports a large change's direction, and not its size. The other quantities are unchecked. No measured shift was compared for Na. No measured shift was compared for Zr.", "limits": "There is no silicon channel, gate metal or fixed charge, and the layer was put at the interface by hand. The potentials have no explicit long-range electrostatics. PET-MAD's energies favour large dipoles more than r²SCAN's do, so it probably exaggerates differences between layers. The slab's free faces can set its gap. The melt's height is fixed by an assumed volume for each oxide, which the added thickness mostly repeats.", "note": "This is one small glass. Its step scatters from glass to glass by 0.6 to 1.2 V, depending on the layer, so only the mean of many is a prediction. A state's shares are as the DFT code divides it among the atoms, and another division would give other shares.", "zero_of_the_shifts": "The blank only adds HfO₂ to HfO₂, which should shift nothing, yet its vacuum step lies 0.26 ± 0.05 V from that of the stack with no layer, for an unknown cause. So the zero of these shifts is unsure by about that much, and those from the blank were mostly more negative than the measured ones.", "threshold_shift_of_all_cells_V": {"mean": -0.462, "standard_error": 0.076, "cells": 128, "mean_from_the_stack_with_no_layer": -0.198}, "r2SCAN": {"vacuum_step_hafnia_less_silica_eV": -1.516, "slab_gap_eV": 4.262, "highest_filled_state_shares": {"Si": 0.0, "O": 0.93, "Hf": 0.03, "Zr": 0.04, "Na": 0.0}, "lowest_empty_state_shares": {"Si": 0.04, "O": 0.36, "Hf": 0.05, "Zr": 0.55, "Na": 0.0}, "threshold_shift_V": -0.279, "largest_force_left_eV_per_angstrom": 0.068, "dopants": {"Na": {"effective_coordination_number": 4.2, "oxygen_bond_angstrom": 2.408, "share_of_its_oxygens_on_Si": 0.22, "share_of_its_oxygens_on_Hf": 0.89}, "Zr": {"effective_coordination_number": 4.96, "oxygen_bond_angstrom": 2.052, "share_of_its_oxygens_on_Si": 0.28, "share_of_its_oxygens_on_Hf": 0.66}}, "Si_O_Si_bridges": 44, "oxygens_on_one_Si": 8, "O_O_bonds": 0}, "structure_from_the_learned_potentials": {"cell_angstrom": [10.5, 10.5, 29.0], "elements": "Si O O Si O O Si O O O O O O O O O O O Si Si O Si O O O O Si Si O O Si O O Si Si O Si O Si Si O O O O Si Si O O O O O O O Si Si O O O Si Si Si O O Si O O O Si O O O Si O O O O Hf O O O O Hf O O O O Hf O O O O O O Hf O Hf O O Hf O O O O Hf Hf Hf Hf Hf O Hf Hf Hf Hf O Hf Hf Hf O Hf O O O O Hf O Hf O O O O O O O O O O Hf O O Hf O Hf O O O Zr O O Zr Na Zr O O Zr O O Na O O O O O O Zr Zr", "tags": "001001101000110110010000100110111011001001111000011011011100100101110101111211211112112222121222212212221121211121221122111221112212122211222112111111111111111111111", "positions_angstrom": [[9.808, 4.388, 6.115], [6.827, 3.411, 7.909], [9.3, 6.214, 12.037], [0.954, 9.727, 6.562], [6.502, 7.398, 5.566], [3.204, 4.711, 10.908], [3.012, 4.512, 9.301], [2.878, 5.903, 8.471], [8.676, 7.531, 9.898], [0.759, 0.532, 5.577], [5.803, 4.938, 6.118], [9.678, 7.114, 7.57], [5.238, 4.833, 12.746], [3.673, 1.798, 11.54], [9.866, 4.404, 7.73], [3.168, 8.417, 9.372], [9.002, 1.813, 11.892], [4.779, 7.23, 7.403], [6.358, 0.833, 6.55], [8.925, 0.289, 11.333], [8.28, 4.0, 5.721], [10.03, 7.358, 6.007], [0.396, 3.266, 5.622], [7.738, 0.859, 7.449], [6.347, 4.189, 10.439], [0.888, 8.255, 5.881], [6.811, 3.658, 6.312], [9.94, 6.892, 10.727], [2.255, 10.032, 11.342], [4.859, 0.7, 7.266], [0.114, 4.386, 9.133], [0.59, 7.931, 11.164], [6.046, 2.266, 12.238], [3.263, 0.778, 7.701], [5.817, 3.313, 9.162], [3.035, 4.653, 13.674], [3.914, 7.117, 8.746], [10.159, 9.804, 7.584], [5.2, 1.329, 11.168], [6.037, 6.415, 6.762], [4.265, 3.652, 8.728], [10.311, 3.885, 12.818], [5.757, 1.792, 9.716], [1.61, 3.766, 9.035], [3.651, 5.324, 12.336], [0.844, 1.93, 6.427], [7.196, 6.24, 7.92], [6.655, 10.052, 5.569], [10.175, 5.834, 5.44], [1.115, 1.97, 11.276], [0.225, 5.85, 9.793], [2.39, 1.992, 6.99], [10.231, 10.156, 12.04], [2.412, 1.104, 10.809], [7.415, 8.677, 5.964], [1.549, 8.864, 13.505], [9.779, 3.52, 10.205], [2.896, 0.978, 9.276], [9.21, 0.554, 8.096], [8.287, 7.394, 8.338], [10.231, 2.797, 11.572], [6.299, 2.237, 5.706], [8.869, 8.301, 5.319], [0.992, 9.206, 12.059], [10.222, 1.77, 7.627], [7.723, 4.249, 12.812], [5.193, 10.23, 11.16], [6.376, 3.864, 12.034], [7.6, 8.695, 7.606], [9.026, 0.347, 9.704], [2.43, 9.941, 7.23], [9.116, 5.032, 13.125], [2.589, 2.558, 19.894], [7.685, 10.028, 11.979], [0.974, 3.01, 17.943], [6.219, 8.955, 23.67], [5.984, 4.094, 18.392], [6.248, 5.482, 19.903], [2.721, 8.958, 23.671], [6.122, 2.679, 19.878], [1.114, 0.207, 17.933], [7.528, 2.192, 16.237], [7.595, 0.632, 17.711], [4.465, 6.553, 21.667], [7.684, 8.145, 17.568], [7.716, 8.452, 14.716], [4.464, 2.555, 23.243], [9.717, 6.516, 23.628], [0.967, 9.277, 21.858], [2.717, 3.703, 23.681], [4.33, 3.005, 18.18], [6.215, 1.262, 23.614], [1.1, 5.677, 17.874], [2.718, 10.392, 22.138], [0.96, 1.307, 21.658], [6.219, 10.393, 22.141], [4.463, 1.302, 21.658], [6.322, 8.007, 19.753], [9.718, 10.397, 22.144], [9.719, 8.96, 23.676], [9.706, 5.376, 19.91], [4.468, 9.275, 21.852], [7.968, 1.306, 21.662], [4.469, 7.809, 23.248], [0.862, 1.408, 19.492], [7.945, 1.558, 19.594], [0.965, 2.555, 23.248], [4.555, 4.891, 15.113], [6.212, 3.704, 23.671], [0.847, 6.744, 19.622], [8.087, 6.871, 19.357], [9.669, 4.019, 18.042], [7.97, 7.809, 23.249], [2.666, 5.392, 20.056], [6.216, 5.143, 22.147], [2.716, 5.144, 22.154], [4.58, 6.971, 19.59], [9.286, 3.106, 16.206], [0.968, 7.811, 23.253], [9.715, 1.264, 23.619], [1.925, 8.275, 16.468], [9.682, 2.688, 19.586], [4.617, 0.307, 18.021], [9.717, 5.146, 22.155], [7.971, 6.555, 21.666], [2.832, 9.726, 17.764], [9.618, 0.242, 20.002], [6.296, 0.122, 20.004], [7.968, 4.029, 21.861], [7.971, 9.278, 21.856], [2.802, 0.036, 19.951], [2.718, 6.516, 23.624], [9.793, 7.913, 19.361], [2.713, 1.262, 23.609], [0.966, 4.03, 21.866], [6.22, 6.513, 23.619], [2.827, 6.651, 17.047], [2.545, 7.754, 19.01], [4.463, 4.026, 21.856], [7.966, 2.557, 23.248], [9.715, 3.706, 23.68], [4.384, 1.508, 19.614], [3.354, 10.226, 15.84], [0.963, 6.558, 21.67], [3.515, 6.936, 12.334], [6.743, 9.801, 13.722], [9.133, 5.657, 14.603], [2.976, 4.601, 16.36], [6.221, 9.481, 18.266], [9.636, 9.605, 17.861], [7.859, 6.789, 15.824], [3.775, 6.813, 15.288], [7.762, 3.153, 18.172], [4.184, 8.457, 11.119], [4.428, 5.638, 18.099], [5.979, 3.544, 16.197], [1.128, 3.775, 14.966], [4.851, 9.089, 13.515], [7.069, 0.898, 14.823], [4.575, 8.24, 17.838], [6.2, 6.025, 15.394], [8.261, 5.652, 17.689], [4.987, 6.981, 10.015], [2.609, 4.019, 18.484], [3.176, 8.733, 14.654]]}, "structure_after_r2SCAN": {"cell_angstrom": [10.5, 10.5, 29.0], "elements": "Si O O Si O O Si O O O O O O O O O O O Si Si O Si O O O O Si Si O O Si O O Si Si O Si O Si Si O O O O Si Si O O O O O O O Si Si O O O Si Si Si O O Si O O O Si O O O Si O O O O Hf O O O O Hf O O O O Hf O O O O O O Hf O Hf O O Hf O O O O Hf Hf Hf Hf Hf O Hf Hf Hf Hf O Hf Hf Hf O Hf O O O O Hf O Hf O O O O O O O O O O Hf O O Hf O Hf O O O Zr O O Zr Na Zr O O Zr O O Na O O O O O O Zr Zr", "tags": "001001101000110110010000100110111011001001111000011011011100100101110101111211211112112222121222212212221121211121221122111221112212122211222112111111111111111111111", "positions_angstrom": [[9.808, 4.388, 6.115], [6.827, 3.411, 7.909], [9.425, 6.228, 12.08], [0.954, 9.727, 6.562], [6.502, 7.398, 5.566], [3.138, 4.603, 10.84], [2.982, 4.483, 9.241], [2.878, 5.903, 8.471], [8.646, 7.452, 9.904], [0.759, 0.532, 5.577], [5.803, 4.938, 6.118], [9.678, 7.114, 7.57], [5.17, 4.769, 12.676], [3.684, 1.731, 11.566], [9.866, 4.404, 7.73], [3.184, 8.424, 9.36], [8.972, 1.714, 11.885], [4.779, 7.23, 7.403], [6.358, 0.833, 6.55], [8.945, 0.19, 11.308], [8.28, 4.0, 5.721], [10.03, 7.358, 6.007], [0.396, 3.266, 5.622], [7.738, 0.859, 7.449], [6.337, 4.185, 10.388], [0.888, 8.255, 5.881], [6.811, 3.658, 6.312], [9.952, 6.849, 10.692], [2.288, 9.976, 11.352], [4.859, 0.7, 7.266], [0.105, 4.306, 9.121], [0.582, 7.962, 10.943], [6.066, 2.279, 12.227], [3.263, 0.778, 7.701], [5.802, 3.276, 9.149], [2.946, 4.331, 13.503], [3.914, 7.117, 8.746], [10.159, 9.804, 7.584], [5.222, 1.295, 11.206], [6.037, 6.415, 6.762], [4.265, 3.652, 8.728], [10.308, 3.792, 12.711], [5.734, 1.756, 9.727], [1.599, 3.715, 8.953], [3.556, 5.175, 12.275], [0.844, 1.93, 6.427], [7.196, 6.24, 7.92], [6.655, 10.052, 5.569], [10.175, 5.834, 5.44], [1.112, 1.892, 11.234], [0.21, 5.745, 9.818], [2.39, 1.992, 6.99], [10.276, 10.137, 12.029], [2.434, 1.048, 10.814], [7.415, 8.677, 5.964], [1.452, 8.614, 13.389], [9.757, 3.381, 10.129], [2.924, 0.954, 9.282], [9.21, 0.554, 8.096], [8.287, 7.394, 8.338], [10.204, 2.68, 11.505], [6.299, 2.237, 5.706], [8.869, 8.301, 5.319], [0.987, 9.128, 11.97], [10.222, 1.77, 7.627], [7.728, 4.3, 12.678], [5.255, 10.189, 11.312], [6.363, 3.87, 11.972], [7.6, 8.695, 7.606], [9.048, 0.321, 9.689], [2.43, 9.941, 7.23], [9.164, 4.96, 13.048], [2.364, 1.985, 19.654], [7.763, 9.784, 11.844], [0.766, 2.426, 17.682], [6.0, 8.36, 23.425], [5.767, 3.528, 18.181], [6.03, 4.918, 19.676], [2.502, 8.363, 23.427], [5.908, 2.11, 19.645], [0.925, -0.36, 17.665], [7.35, 1.699, 16.034], [7.383, 0.115, 17.475], [4.247, 5.957, 21.423], [7.518, 7.647, 17.393], [7.524, 8.019, 14.513], [4.245, 1.959, 22.999], [9.498, 5.921, 23.384], [0.749, 8.682, 21.614], [2.499, 3.108, 23.436], [4.113, 2.442, 17.946], [5.996, 0.666, 23.37], [0.858, 5.092, 17.643], [2.499, 9.797, 21.894], [0.741, 0.712, 21.414], [6.001, 9.798, 21.897], [4.245, 0.707, 21.413], [6.123, 7.439, 19.537], [9.5, 9.801, 21.9], [9.5, 8.365, 23.432], [9.499, 4.808, 19.693], [4.25, 8.68, 21.608], [7.749, 0.71, 21.418], [4.25, 7.213, 23.004], [0.652, 0.828, 19.236], [7.752, 1.012, 19.357], [0.746, 1.959, 23.004], [4.458, 4.414, 14.958], [5.994, 3.108, 23.427], [0.64, 6.159, 19.397], [7.899, 6.323, 19.16], [9.483, 3.493, 17.811], [7.752, 7.214, 23.004], [2.44, 4.802, 19.808], [5.997, 4.548, 21.903], [2.498, 4.549, 21.909], [4.398, 6.399, 19.36], [9.076, 2.63, 15.963], [0.75, 7.216, 23.009], [9.497, 0.669, 23.374], [1.757, 7.713, 16.196], [9.494, 2.129, 19.345], [4.414, -0.25, 17.819], [9.499, 4.551, 21.91], [7.752, 5.96, 21.422], [2.642, 9.155, 17.542], [9.405, -0.325, 19.746], [6.098, -0.443, 19.778], [7.75, 3.434, 21.617], [7.753, 8.682, 21.611], [2.579, -0.546, 19.704], [2.499, 5.92, 23.38], [9.609, 7.35, 19.145], [2.495, 0.666, 23.365], [0.748, 3.435, 21.622], [6.002, 5.918, 23.374], [2.611, 6.085, 16.829], [2.322, 7.172, 18.756], [4.244, 3.431, 21.612], [7.747, 1.962, 23.004], [9.496, 3.11, 23.436], [4.164, 0.955, 19.382], [3.296, 9.635, 15.658], [0.745, 5.962, 21.426], [3.32, 6.779, 12.296], [6.65, 9.402, 13.462], [9.209, 5.418, 14.579], [2.783, 4.082, 16.123], [6.015, 8.941, 18.064], [9.441, 9.055, 17.605], [7.73, 6.383, 15.681], [3.722, 6.318, 15.168], [7.572, 2.638, 17.966], [4.148, 8.384, 11.16], [4.233, 5.076, 17.862], [5.788, 3.022, 16.007], [0.995, 3.407, 14.746], [4.754, 8.66, 13.3], [6.89, 0.469, 14.573], [4.381, 7.688, 17.656], [6.132, 5.496, 15.266], [8.11, 5.151, 17.491], [4.961, 6.943, 10.042], [2.387, 3.437, 18.226], [3.073, 8.175, 14.458]]}, "run_times": ["melt and quench of 2 cells with the learned potential PET-MAD, 64 runs (165 atoms): 2,110 to 6,546 s each on 4 vCPUs (AMD EPYC, Intel Xeon).", "r²SCAN relaxation, 128 runs (165 atoms): 109 to 1,124 s each on 16 vCPUs (AMD EPYC, Intel Xeon).", "HSE06 single point, 4 runs (165 atoms): 453 to 757 s each on 16 vCPUs (AMD EPYC)."]}